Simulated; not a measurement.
{"formula": "FeZrF6", "space_group": "P-1", "property": "a calculation that gave no result", "of": {"calculation": "the vibrations' shifts with pressure"}, "method": {"name": "the vibrations' shifts with pressure, for the crystal as relaxed in r²SCAN+U (U = 2.5 eV on Fe)", "program": "dft"}, "notes": ["The remaining notes are on the crystal's structure and ground state.", "In our tests on five chlorides and bromides, the gap in r²SCAN with a U was up to 1.5 eV too narrow. We have tested no fluoride, whose gap may be several eV too narrow.", "r²SCAN+U can choose the wrong magnetic order, or give one to a crystal that really has none.", "With a U, an order of the d orbitals can distort a crystal far more than it really does."], "caution": "Some of these results are doubtful; see the notes after them.", "structure": {"cell": {"a": 5.452, "b": 5.506, "c": 5.688, "alpha": 90.55, "beta": 118.15, "gamma": 119.57}, "sites": [["Fe", "1a", 0, 0, 0], ["Zr", "1g", 0, 0.5, 0.5], ["F", "2i", 0.0839, 0.8356, 0.7477], ["F", "2i", 0.0937, 0.7473, 0.2574], ["F", "2i", 0.4908, 0.6544, 0.745]], "relaxed_in": "r²SCAN+U (U = 2.5 eV on Fe)", "starting_structure": "a calculated one from the Materials Project"}, "ground_state": {"method": "r²SCAN+U", "program": "dft", "energy_above_hull_meV_per_atom": 20, "magnetic_order": "antiferromagnetic"}, "notes_on_the_results": {"notes": ["No shifts with pressure are given, since the cell's shape doesn't follow smoothly.", "The remaining notes are on the crystal's structure and ground state.", "The crystal's relaxation began in space group R-3 with 8 atoms in the primitive cell, and didn't keep that symmetry."]}, "run_times": {"this_calculation": ["r²SCAN+U relaxation in a fixed cell, 11 runs (16 atoms, 168 k-points, spin-polarised): from 38 s (1 step) to 2.4 min (5 steps) on 16 vCPUs (AMD EPYC), summing to 19 min."]}}